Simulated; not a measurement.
{"layers_of": "RhCp", "formula": "RhC5H5", "series": "Only the coverage changes.", "abbreviations": {"Cp": "cyclopentadienyl, C5H5"}, "face": "MnP-type RhSi(011)", "about": "Part of a network of reactions for the thermal atomic layer deposition of RhSi on itself. The slab was cut from the crystal at rev-vdW-DF2's lattice (a = 5.570, b = 3.107, c = 6.393 Å), and is 7.0 Å thick, with its lowest 50% of atoms held and Si outermost. In rev-vdW-DF2 it had the lowest surface energy of 38 endings of 9 low-index faces that aren't polar, each in its smallest cell, at chemical potentials midway between those of the film's equilibria with its two neighbouring solids. In rev-vdW-DF2's tests of this slab with Cl, CO and an adatom, a finer k-mesh than the energies' moved an energy of adsorption by up to 0.02 eV (1.2%), and more held layers by 0.05 eV (3.8%), where the percentages are of those energies' mean size. The film is taken to be this form of the crystal, though it may grow in another, or be amorphous.", "method": "Plane-wave PAW DFT in our DFT code. rev-vdW-DF2 made the structures and vibrations, from starts that learned potentials proposed, and r²SCAN+rVV10, optB88-vdW and RPBE are single points on those structures. optB88-vdW is close kin to rev-vdW-DF2, so their agreement shows little. RPBE has no dispersion, so it binds large fragments too weakly, to the slab and to each other. A star marks what is adsorbed. Energies are electronic, with no zero-point energy unless they say so. PET-MAD ran with D3 dispersion. The slab is Rh48Si48, with its lowest 48 atoms held, in a cell of 1.58 nm² by 27.5 Å, with a dipole correction. Its k-mesh is 2×2 shifted for structures and 2×2 shifted for energies, which are extrapolated from a Gaussian smearing of 0.2 eV. Each energy had a search for lower electronic states. rev-vdW-DF2's also tested for a magnet, and the other methods have spin only where it found one. Each layer is the lowest that was found with every copy whole and touching the slab, and with no atom of the slab over about 1.8 Å from its site. It has to repeat with the cell, so an order that doesn't fit is missed. Copies may not come within bonding distance, of about 1.25 single bonds, except by metal, Si or B atoms, or as bare P. Nothing here tests a layer against breaking up, or against a compound of the film. The cell holds only a few copies, and some counts can't pack evenly in it. So where the binding jumps, and by how much, depends on the cell as well as on the ligand. ", "known_errors": ["Against 9 binding energies of H, O and small molecules on Ru, Rh and Ir, derived from measurements, the mean absolute error was 0.33 eV (29% of the mean size) in rev-vdW-DF2, 0.49 (43%) in r²SCAN+rVV10, 0.33 (29%) in optB88-vdW and 0.29 (25%) in RPBE. In rev-vdW-DF2, all of them were too strong. RPBE's error is mostly that of NH₃ and two alkanes, which it binds too weakly or not at all. In rev-vdW-DF2, 7 differences between them of over 0.2 eV (0.61 on average) were 25% off, and 100% had the right sign. So rev-vdW-DF2 missed our pass mark (0.2 eV and 25%, with differences under 50% off and 85% right in sign). Trends between faces are barely tested. No measured case had a halogen, a precursor or a large ligand, or was on Mo or a compound.", "Against the 7 densest layers seen in vacuum on Ru and Rh, the mean absolute error was 0.10 of a layer (17% of the mean size) in rev-vdW-DF2, 0.14 (23%) in r²SCAN+rVV10, 0.10 (17%) in optB88-vdW and 0.08 (14%) in RPBE. Ours end where one more molecule binds by under 30 kT, partly at assumed temperatures, and Cl's and Br's were 56% and 31% too dense in rev-vdW-DF2, though slow sticking may limit the measured ones. Against 2 measured falls of binding with coverage on Ru, the mean absolute error was 0.18 eV (41% of the mean size) in rev-vdW-DF2, 0.15 (34%) in r²SCAN+rVV10, 0.18 (40%) in optB88-vdW and 0.07 (16%) in RPBE. So rev-vdW-DF2 met our pass mark (20% in the layers, and 0.2 eV and 50% in the falls). No measured case was of a large ligand, or on Mo or a compound.", "For 42 random fragments and faces, a search twice as long from another seed differed by 0.010 eV a copy on average over 216 counts (4% of their mean change with coverage), and 0.24 at worst, where no atom of the slab had moved by over 0.8 Å. Where one had, it was 0.037 eV a copy on average over 69 counts (11% of their mean change with coverage), and 0.23 at worst.", "In 54 random cases with no spin in the narrower cells, VASP's r²SCAN+rVV10 gave the changes in a copy's mean energy with coverage within 0.011 eV of this program's on average (2.4% of their mean size), and 0.05 eV at worst."], "search": "At each count the learned potential PET-MAD began 64 to 96 relaxations, of ordered and random arrangements and of changes to the lowest. Another learned potential also ranked the lowest, with short anneals. DFT relaxed up to 5 of each count, and a lower one may exist.", "reaction": "Rh(solid) + 5 CH4(g) → Rh(Cp)* + 7.5 H2(g)", "how_to_read": "A further copy's energy is the mean for those added since the row before. Structures have z from the clean slab's highest atom, and leave out H. Distances between copies leave out H.", "clean_face_in_rev-vdW-DF2": {"sides_Å": [[13.22, 0.0], [-5.57, 11.98]], "repeats_of_its_smallest_cell": 4, "work_function_eV": 4.84, "highest_atoms_Å": "Si 11.71 0.80 -1.38; Si 7.02 3.80 -1.38; Si -2.37 9.79 -1.38; Si 2.32 6.80 -1.38; Si 4.75 9.46 -1.38; Si 5.62 0.48 -1.38; Si 9.45 6.47 -1.38; Si 0.93 3.47 -1.38; Rh 2.45 9.17 -0.78; Rh 3.32 0.18 -0.78; Rh 7.15 6.17 -0.78; Rh -1.38 3.18 -0.78; Rh 7.72 1.59 -0.78; Rh 3.02 4.59 -0.78; Rh 6.85 10.58 -0.78; Rh -1.67 7.58 -0.78; Rh 4.15 11.64 -0.54; Rh 5.02 2.65 -0.54; Rh 8.85 8.64 -0.54; Rh 0.33 5.65 -0.54; Rh 4.55 7.17 -0.54; Rh -0.15 10.17 -0.54; Rh 9.24 4.18 -0.54; Rh 0.72 1.18 -0.54; Si 9.94 1.96 0.00; Si 5.25 4.96 0.00; Si -4.14 10.95 0.00; Si 0.55 7.96 0.00; Si 1.85 11.34 0.00; Si 2.72 2.35 0.00; Si 6.54 8.35 0.00; Si -1.97 5.35 0.00"}, "layers": [{"copies": 1, "per_nm²": 0.6, "each_further_copy_eV": {"rev-vdW-DF2": 4.45, "r²SCAN+rVV10": 4.95, "optB88-vdW": 4.45, "RPBE": 5.38, "range": "0.93 eV, 19% of their mean size (0.50 eV without RPBE)", "signs": "agree"}, "in_rev-vdW-DF2": {"copies_by_their_bonds": {"Rh to 2 Rh and 2 Si": 1}, "bonds_to_the_slab_Å": {"Rh–Rh": "2.76 to 2.83", "Rh–Si": "2.33"}, "mean_bader_charge_e": -0.23, "work_function_eV": 4.32, "largest_move_of_a_slab_atom_Å": 0.18, "structure_Å": "Rh 2.89 12.81 1.62; C 3.88 13.06 3.60; C 2.98 14.16 3.39; C 1.65 13.63 3.28; C 1.72 12.21 3.45; C 3.10 11.86 3.63"}}, {"copies": 2, "per_nm²": 1.3, "each_further_copy_eV": {"rev-vdW-DF2": 4.44, "r²SCAN+rVV10": 4.96, "optB88-vdW": 4.4, "RPBE": 5.53, "range": "1.13 eV, 23% of their mean size (0.56 eV without RPBE)", "signs": "agree"}, "mean_of_all_copies_eV": {"rev-vdW-DF2": 4.44, "r²SCAN+rVV10": 4.96, "optB88-vdW": 4.42, "RPBE": 5.45}, "in_rev-vdW-DF2": {"copies_by_their_bonds": {"Rh to 2 Rh and 2 Si": 2}, "bonds_to_the_slab_Å": {"Rh–Rh": "2.74 to 2.88", "Rh–Si": "2.33 to 2.35"}, "to_the_nearest_other_copy_Å": "3.71", "mean_bader_charge_e": -0.28, "work_function_eV": 4.1, "largest_move_of_a_slab_atom_Å": 0.19, "structure_Å": "Rh 7.52 9.84 1.60; C 8.21 10.86 3.49; C 6.92 11.34 3.11; C 6.00 10.23 3.15; C 6.74 9.07 3.55; C 8.11 9.45 3.74; Rh 8.36 0.86 1.62; C 7.22 2.12 3.05; C 6.82 0.75 3.23; C 7.97 0.01 3.65; C 9.07 0.92 3.75; C 8.60 2.23 3.39"}}, {"copies": 3, "per_nm²": 1.9, "each_further_copy_eV": {"rev-vdW-DF2": 4.4, "r²SCAN+rVV10": 4.93, "optB88-vdW": 4.33, "RPBE": 5.52, "range": "1.19 eV, 25% of their mean size (0.60 eV without RPBE)", "signs": "agree"}, "mean_of_all_copies_eV": {"rev-vdW-DF2": 4.43, "r²SCAN+rVV10": 4.95, "optB88-vdW": 4.39, "RPBE": 5.48}, "in_rev-vdW-DF2": {"copies_by_their_bonds": {"Rh to 2 Rh and 2 Si": 3}, "bonds_to_the_slab_Å": {"Rh–Rh": "2.73 to 2.88", "Rh–Si": "2.33 to 2.35"}, "to_the_nearest_other_copy_Å": "3.68 to 3.73", "mean_bader_charge_e": -0.3, "work_function_eV": 3.97, "largest_move_of_a_slab_atom_Å": 0.21, "structure_Å": "Rh 7.48 9.84 1.61; C 8.12 9.85 3.77; C 7.77 11.18 3.40; C 6.39 11.18 2.99; C 5.89 9.84 3.15; C 6.96 9.02 3.62; Rh 8.33 0.87 1.61; C 6.81 1.64 3.03; C 7.15 0.31 3.45; C 8.54 0.30 3.79; C 9.06 1.62 3.61; C 7.99 2.45 3.13; Rh -1.02 6.83 1.60; C -2.54 7.20 3.16; C -1.74 6.08 3.58; C -0.39 6.53 3.75; C -0.35 7.93 3.46; C -1.67 8.34 3.08"}}, {"copies": 4, "per_nm²": 2.5, "each_further_copy_eV": {"rev-vdW-DF2": 4.34, "r²SCAN+rVV10": 4.87, "optB88-vdW": 4.24, "RPBE": 5.64, "range": "1.40 eV, 29% of their mean size (0.63 eV without RPBE)", "signs": "agree"}, "mean_of_all_copies_eV": {"rev-vdW-DF2": 4.4, "r²SCAN+rVV10": 4.93, "optB88-vdW": 4.35, "RPBE": 5.52}, "in_rev-vdW-DF2": {"copies_by_their_bonds": {"Rh to 2 Rh and 2 Si": 4}, "bonds_to_the_slab_Å": {"Rh–Rh": "2.73 to 2.88", "Rh–Si": "2.33 to 2.35"}, "to_the_nearest_other_copy_Å": "3.59 to 3.60", "mean_bader_charge_e": -0.32, "work_function_eV": 3.91, "largest_move_of_a_slab_atom_Å": 0.22, "structure_Å": "Rh -1.06 6.85 1.60; C -2.64 6.93 3.17; C -1.56 6.13 3.67; C -0.40 6.96 3.76; C -0.76 8.28 3.33; C -2.13 8.26 2.94; Rh 7.46 9.84 1.60; C 7.74 9.39 3.81; C 8.07 10.76 3.57; C 6.90 11.42 3.05; C 5.84 10.44 2.98; C 6.36 9.20 3.46; Rh 3.63 3.85 1.60; C 3.93 3.43 3.82; C 4.22 4.81 3.56; C 3.03 5.42 3.04; C 2.00 4.42 2.98; C 2.56 3.19 3.48; Rh 8.34 0.86 1.60; C 7.94 0.17 3.70; C 9.06 1.07 3.73; C 8.61 2.35 3.28; C 7.22 2.24 2.94; C 6.80 0.90 3.22"}}, {"copies": 5, "per_nm²": 3.2, "each_further_copy_eV": {"rev-vdW-DF2": 5.72, "r²SCAN+rVV10": 6.21, "optB88-vdW": 5.65, "RPBE": 8.09, "range": "2.44 eV, 38% of their mean size (0.56 eV without RPBE)", "signs": "agree"}, "mean_of_all_copies_eV": {"rev-vdW-DF2": 4.67, "r²SCAN+rVV10": 5.19, "optB88-vdW": 4.61, "RPBE": 6.03}, "in_rev-vdW-DF2": {"copies_by_their_bonds": {"Rh to 2 Rh and 2 Si": 4, "Rh to 4 Rh and 2 Si": 1}, "bonds_to_the_slab_Å": {"Rh–Rh": "2.66 to 3.01", "Rh–Si": "2.27 to 2.53"}, "to_the_nearest_other_copy_Å": "3.14 to 3.33", "mean_bader_charge_e": -0.34, "work_function_eV": 3.82, "largest_move_of_a_slab_atom_Å": 0.46, "structure_Å": "Rh 8.33 1.04 1.57; C 8.71 2.35 3.36; C 7.51 2.74 2.67; C 6.59 1.65 2.75; C 7.21 0.61 3.51; C 8.52 1.03 3.87; Rh 3.63 3.68 1.67; C 2.13 4.27 3.25; C 2.08 2.85 3.12; C 3.37 2.33 3.47; C 4.20 3.43 3.86; C 3.44 4.63 3.72; Rh 9.61 6.40 1.09; C 8.65 7.10 3.05; C 9.04 5.74 3.21; C 10.45 5.66 3.04; C 10.94 6.98 2.75; C 9.82 7.87 2.76; Rh 7.37 10.07 1.62; C 8.07 11.47 3.29; C 6.88 11.97 2.66; C 5.83 11.02 2.87; C 6.37 9.94 3.65; C 7.75 10.21 3.89; Rh 1.52 9.11 1.66; C 2.48 7.42 2.64; C 1.30 7.69 3.40; C 1.44 8.99 3.98; C 2.73 9.50 3.62; C 3.36 8.55 2.77"}}, {"copies": 6, "per_nm²": 3.8, "each_further_copy_eV": {"rev-vdW-DF2": 6.43, "r²SCAN+rVV10": 6.95, "optB88-vdW": 6.29, "RPBE": 8.73, "range": "2.44 eV, 34% of their mean size (0.66 eV without RPBE)", "signs": "agree"}, "mean_of_all_copies_eV": {"rev-vdW-DF2": 4.96, "r²SCAN+rVV10": 5.48, "optB88-vdW": 4.89, "RPBE": 6.48}, "in_rev-vdW-DF2": {"copies_by_their_bonds": {"Rh to 2 Rh and 2 Si": 5, "Rh to 4 Rh and 2 Si": 1}, "bonds_to_the_slab_Å": {"Rh–Rh": "2.67 to 3.07", "Rh–Si": "2.28 to 2.54"}, "to_the_nearest_other_copy_Å": "3.00 to 3.21", "mean_bader_charge_e": -0.37, "work_function_eV": 3.83, "largest_move_of_a_slab_atom_Å": 0.54, "structure_Å": "Rh -1.04 7.08 1.56; C -0.04 8.51 2.99; C -1.23 9.08 2.43; C -2.35 8.31 2.89; C -1.84 7.30 3.76; C -0.42 7.40 3.80; Rh 10.61 3.26 1.86; C 11.59 4.00 3.83; C 11.83 2.61 3.67; C 10.56 1.93 3.73; C 9.56 2.92 3.90; C 10.19 4.19 3.97; Rh 7.50 10.07 1.58; C 7.75 10.37 3.90; C 8.08 11.55 3.18; C 6.92 11.95 2.43; C 5.88 10.99 2.71; C 6.39 10.03 3.63; Rh 3.24 3.88 1.65; C 2.04 3.35 3.48; C 3.20 4.01 3.99; C 3.21 5.34 3.48; C 2.09 5.50 2.63; C 1.34 4.26 2.63; Rh 5.79 0.37 1.11; C 7.11 1.06 2.70; C 5.96 1.91 2.68; C 4.83 1.13 3.08; C 5.28 -0.18 3.36; C 6.68 -0.24 3.12; Rh 6.31 6.35 1.65; C 8.28 6.10 2.55; C 7.67 7.03 3.43; C 6.54 6.41 4.03; C 6.47 5.07 3.56; C 7.53 4.87 2.63"}}, {"copies": 7, "per_nm²": 4.4, "mean_of_all_copies_eV": {"rev-vdW-DF2": 5.16, "r²SCAN+rVV10": 5.72, "optB88-vdW": 5.07, "RPBE": 6.72}, "in_rev-vdW-DF2": {"copies_by_their_bonds": {"Rh to 2 Rh and 2 Si": 5, "Rh to 4 Rh and 2 Si": 2}, "bonds_to_the_slab_Å": {"Rh–Rh": "2.70 to 3.11", "Rh–Si": "2.28 to 2.54"}, "to_the_nearest_other_copy_Å": "2.26 to 3.25", "contacts_of_bonding_length_between_copies": {"Rh–Rh": 2, "C–Rh": 2}, "mean_bader_charge_e": -0.42, "work_function_eV": 4.12, "largest_move_of_a_slab_atom_Å": 0.81, "structure_Å": "Rh -0.96 7.06 1.60; C -0.96 9.04 2.54; C -2.22 8.40 2.80; C -1.98 7.33 3.71; C -0.59 7.25 3.95; C 0.05 8.30 3.23; Rh 10.53 3.32 1.82; C 11.40 4.06 3.78; C 11.58 2.65 3.73; C 10.29 2.04 3.70; C 9.31 3.07 3.71; C 10.00 4.32 3.75; Rh 7.72 10.10 1.68; C 8.67 10.27 3.78; C 9.02 11.42 2.99; C 7.80 12.10 2.65; C 6.71 11.35 3.19; C 7.26 10.22 3.89; Rh 3.23 3.84 1.69; C 2.92 3.59 4.08; C 2.69 4.95 3.74; C 1.66 4.99 2.75; C 1.21 3.65 2.52; C 2.01 2.79 3.34; Rh 5.84 0.42 1.09; C 7.31 0.73 2.68; C 6.45 1.88 2.60; C 5.15 1.45 3.01; C 5.19 0.06 3.30; C 6.53 -0.39 3.11; Rh 5.57 6.70 1.89; C 7.68 6.78 3.82; C 7.41 6.71 5.17; C 6.59 5.55 5.42; C 6.36 4.91 4.22; C 7.02 5.65 3.15; Rh 4.93 9.34 0.87; C 3.87 9.84 3.59; C 3.41 9.12 2.43; C 3.70 7.71 2.68; C 4.40 7.63 3.92; C 4.48 8.95 4.46"}}, {"copies": 8, "per_nm²": 5.1, "mean_of_all_copies_eV": {"rev-vdW-DF2": 5.67, "r²SCAN+rVV10": 6.32, "optB88-vdW": 5.56, "RPBE": 7.26}, "in_rev-vdW-DF2": {"copies_by_their_bonds": {"Rh to 1 Rh and 2 Si": 4, "Rh to 4 Rh and 3 Si": 2, "Rh to 4 Rh and 2 Si": 1, "Rh to 3 Rh and 2 Si": 1}, "bonds_to_the_slab_Å": {"Rh–Rh": "2.67 to 3.09", "Rh–Si": "2.31 to 3.00"}, "to_the_nearest_other_copy_Å": "2.16 to 3.12", "contacts_of_bonding_length_between_copies": {"C–Rh": 6, "Rh–Rh": 4}, "mean_bader_charge_e": -0.35, "work_function_eV": 4.71, "largest_move_of_a_slab_atom_Å": 0.84, "structure_Å": "Rh -2.60 11.71 1.75; C -3.26 10.56 5.54; C -4.12 11.71 5.41; C -4.56 11.78 4.11; C -3.94 10.70 3.34; C -3.16 9.95 4.32; Rh 6.84 5.86 1.76; C 6.25 4.16 4.64; C 5.92 5.19 5.53; C 5.20 6.18 4.83; C 5.07 5.77 3.47; C 5.74 4.49 3.36; Rh 10.04 3.88 1.92; C 10.99 2.79 4.82; C 10.55 2.33 3.51; C 9.26 1.70 3.74; C 8.93 1.83 5.07; C 10.01 2.51 5.74; Rh 0.63 9.93 1.93; C 1.76 8.91 4.80; C 1.45 8.43 3.46; C 0.20 7.70 3.59; C -0.25 7.80 4.89; C 0.72 8.55 5.64; Rh 5.40 0.42 0.87; C 6.54 -0.30 3.38; C 6.24 1.02 2.79; C 4.85 1.23 2.95; C 4.22 0.04 3.50; C 5.32 -0.92 3.72; Rh 9.31 6.36 0.86; C 10.47 5.51 3.39; C 10.34 6.84 2.76; C 8.98 7.23 2.87; C 8.19 6.13 3.42; C 9.16 5.05 3.69; Rh 5.13 9.47 1.03; C 6.09 9.37 3.08; C 4.71 9.04 3.22; C 3.95 10.17 2.80; C 4.86 11.20 2.40; C 6.18 10.70 2.54; Rh 1.41 3.43 1.05; C 2.58 3.99 2.85; C 1.80 2.85 3.20; C 0.44 3.20 3.07; C 0.37 4.57 2.69; C 1.70 5.06 2.54"}}], "denser_layers": "With 9 copies PET-MAD's relaxations left no such layer: two copies came within bonding distance (28 starts); a copy rose out of contact with the slab (2 starts); a copy broke up (1 start); one of the slab's atoms left its site (1 start). DFT didn't try that count. Beyond 7 in the cell further copies bind over 3.5 eV more weakly than a lone one in rev-vdW-DF2, so those rows are forced packings. A real layer may saturate well before that, or take up more by rebuilding the face further.", "whether_the_methods_agree_on_further_copies": {"margin_eV": 0.05, "on_each_member's_sign": {"agree": 6, "disagree": 0}, "on_each_pair's_order": {"agree": 9, "disagree": 5, "too_close_to_tell": 1}}, "doubts": ["Some of these results are doubtful; see the notes after them."], "notes_on_the_results": {"doubts": ["With 7, 8 in the cell, atoms of the slab move by up to 0.8 Å, which the listed structures don't show. So those energies include a lifting of atoms or a rebuilding of the face, which wasn't searched for itself. They can lie several eV a cell above the lowest, so no further copy's energy is listed between such a row and the next."]}, "run_times": ["a search for a fragment's layers with the learned potential PET-MAD (228 atoms): 6,288 s on 16 vCPUs (AMD EPYC).", "anneals by molecular dynamics, and relaxations with a learned potential, and not DFT, 8 runs (107 to 184 atoms): 97 to 155 s each on one shared H100.", "relaxations with a learned potential, and not DFT, 8 runs (107 to 184 atoms): 1 to 5 s each on one shared H100.", "rev-vdW-DF2 relaxation of a slab in our DFT code, 35 runs (96 to 184 atoms): 34 to 1,507 s each on 16 vCPUs (AMD EPYC).", "rev-vdW-DF2 single point on a slab in our DFT code, with a search for lower electronic states, 10 runs (96 to 184 atoms): 38 to 674 s each on 16 vCPUs (AMD EPYC, Intel Xeon).", "r²SCAN+rVV10 single point on a slab in our DFT code, with a search for lower electronic states, 9 runs (96 to 184 atoms): 191 to 320 s each on 16 vCPUs (AMD EPYC).", "optB88-vdW single point on a slab in our DFT code, with a search for lower electronic states, 9 runs (96 to 184 atoms): 39 to 100 s each on 16 vCPUs (AMD EPYC).", "RPBE single point on a slab in our DFT code, with a search for lower electronic states, 9 runs (96 to 184 atoms): 37 to 55 s each on 16 vCPUs (AMD EPYC)."]}